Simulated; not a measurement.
{"formula": "BaCu2Se2", "space_group": "Pnma", "property": "point defect", "of": {"defect": "Ni on Cu's site", "site": ["Cu", "4c", 0.0783, 0.25, 0.4572]}, "method": {"name": "HSE06 supercell at one k-point, with the atoms held where r²SCAN left them after a search in PBEsol, and corrected for its size", "program": "VASP 6.6.1, with our DFT code for the band gap and the permittivities, and pydefect 0.10.1 for the correction", "known_error": "Twelve levels of V to Ni in five semiconductors, none an oxide or halide, lay 0.2 eV too near the valence band on average and up to 0.75."}, "notes": ["Where Ni has a partly filled d or f shell, its levels are less sure, since its structures and spins come from semilocal functionals, and a hybrid too can misplace such a shell.", "Only the nearest neighbours are listed, so longer bonds may be left out.", "The remaining notes are on the crystal's structure and ground state.", "r²SCAN puts Cu's and Ag's filled d levels too high, so such a compound's gap is typically 0.6 to 1.1 eV too narrow, and can close."], "caution": "Some of these results are doubtful; see the notes after them.", "structure": {"cell": {"a": 9.576, "b": 4.198, "c": 10.783}, "sites": [["Ba", "4c", 0.2414, 0.25, 0.1772], ["Cu", "4c", 0.0555, 0.25, 0.8885], ["Cu", "4c", 0.0783, 0.25, 0.4572], ["Se", "4c", 0.341, 0.25, 0.4608], ["Se", "4c", 0.4788, 0.25, 0.8309]], "relaxed_in": "r²SCAN", "starting_structure": "a measured one from the Crystallography Open Database"}, "values": {"host_band_gap_eV": 1.69, "stable_charges": [0, -1], "transition_levels": [{"charges": "0/-1", "above_valence_band_eV": 1.62, "below_conduction_band_eV": 0.07}]}, "ground_state": {"method": "r²SCAN", "program": "our DFT code", "energy_above_hull_meV_per_atom": 1, "magnetic_order": "none"}, "notes_on_the_results": {"notes": ["Charges from +3 to −1 were calculated, in a supercell of 60 atoms whose images lie 9.6 Å apart. There, at one mean-value k-point, away from Γ, VASP relaxed 24 defect structures with PBEsol, and then, with r²SCAN, the best at each charge that the defect held. A relaxation stops, often at its first step in the second functional, once it is predicted to gain under 4 meV more in the first or 8 meV in the second, and that gain is counted. One that runs out of steps may have up to 50 meV left. The size correction (after Kumagai and Oba) uses a static permittivity of 15.8 to 17.5 by axis. Of two sites it is on the one that is lowest at a charge of +1, by 0.10 eV in PBEsol. Its other charges were started only there, and on another site its levels may differ.", "VASP then ran HSE06 on three of the defect's structures and on the perfect cell, with the atoms held. Those are the states that were stable in r²SCAN or might become so, with any other spin that lay lowest in PBEsol but that neither of the two could hold, and the hybrid hasn't tested any other charge. The valence-band top is the perfect cell's highest level, moved by r²SCAN's step from its k-point to the true top, and the gap of 1.7 eV is HSE06's by our DFT code.", "As the Fermi level rises through the gap, the defect's charge goes from 0 to −1. (0/−1) lies 1.62 eV above the valence-band top and 0.07 eV below the conduction-band bottom. No positive state was found to be stable in the gap (though the crossing (+1/0) lies only 0.02 eV inside the valence band).", "Counting from the valence-band top, the study from r²SCAN's energies, in the same gap, has (+1/0) at 0.50 eV; (0/−1) at 1.14 eV.", "At a charge of 0, with one unpaired electron and 94% of the atoms' spin on one Ni, it has 4 Se at 2.43 to 2.58 Å and 2 Cu at 2.68 Å, where Cu had 4 Se at 2.48 to 2.56 Å and 2 Cu at 2.74 Å. At a charge of −1, it has 4 Se at 2.41 to 2.56 Å and 2 Cu at 2.61 Å, where Cu had 4 Se at 2.48 to 2.56 Å and 2 Cu at 2.74 Å.", "The level (0/−1) lies so near the conduction-band bottom that the charge −1 may not be stable.", "The remaining notes are on the crystal's structure and ground state.", "An estimate puts this formula's other structure higher. It rests on a stored DFT result in our DFT code's r²SCAN+D3, shifted by a fit to the scale of our DFT code's r²SCAN. Only the shift depends on a structure that a learned potential relaxed."]}, "run_times": {"this_property": ["Our DFT code, r²SCAN single point (20 atoms, 24 k-points): 17 s on 4 vCPUs (AMD EPYC).", "Our DFT code, HSE06 single point (20 atoms, 63 k-points): 2.5 min on 32 vCPUs (AMD EPYC).", "Our DFT code, r²SCAN single point with band energies (20 atoms, 63 k-points, bands at 4 k-points): 33 s on 4 vCPUs (AMD EPYC).", "Our DFT code, r²SCAN DFPT Γ-point phonons, permittivity and Born charges with their ground state (20 atoms, 60 k-points, 220-point k-mesh for the density and further k-points of its own for the field's response): 11 min on 16 vCPUs (AMD EPYC).", "pydefect, finite-size charge corrections, 26 runs: 2 to 4 s each on 4 vCPUs, summing to 71 s.", "Its runs, timed or not, include those on the perfect crystal, and the semilocal search for the defect's structures."]}}